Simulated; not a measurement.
{"title": "A matched pair for the selective deposition of Mo: MoOCl₄, with SiMe₃(NMe₂) as the inhibitor, on Mo(110) and on SiO₂", "precursor": "MoOCl₄ [tetrachlorooxomolybdenum]", "inhibitor": "SiMe₃(NMe₂) [(dimethylamino)trimethylsilane]", "co-reactant": "H₂ [hydrogen]", "series": ["Selective deposition: each precursor, after SiMe₃(NMe₂) [(dimethylamino)trimethylsilane], on two surfaces. The first is bare Mo(110), and the second is amorphous SiO₂ with 4.1 OH per nm²", "Selective deposition: MoOCl₄ [tetrachlorooxomolybdenum], after each inhibitor, on two surfaces. The first is bare Mo(110), and the second is amorphous SiO₂ with 4.1 OH per nm²"], "method": "Plane-wave PAW DFT, on periodic slabs. Learned potentials quenched any glass and proposed the poses and paths, and r²SCAN+rVV10 refined the lowest, so it gives the structures, bond lengths and charges. The other functionals' energies are single points on those structures, with hybrids only where the slab has a gap. A lower pose or path may exist, and only a few sorts of first reaction were searched. On a layer those were up to three sorts at what is left of the surface, and one attack on the inhibitor.", "known_errors": "Such calculations failed our test of whether they predict a measured selectivity. A kinetic rule, which we fixed beforehand, turned their energies into a call of growth on one surface, on the other, or with no selectivity. It was right for 22 of 50 published cases (44%), where always saying “no selectivity” is right for 25. Of the 25 selective cases it got 6 and had 3 backwards, and it called 9 of the other 25 selective. Where all the functionals agreed it was right for 19 of 38. On 24 further cases it got 11, as does that same guess. This tests the slabs, the energies and that rule together, and says nothing of any one energy's accuracy. The simpler comparisons of rates that are given here weren't tested themselves, and neither they nor the methods' agreement should be read as a forecast of whether or where a film grows. Each surface is one small, ideal patch, which is taken to stay as it is. A rate is that of the most reactive site that was found, however scarce, so a face with few such sites can seem as reactive as one with many. Steps, grain boundaries, dirt, later reactions, the precursor's decomposition in the gas and the growth of nuclei are left out, so a ratio of first steps' rates isn't a film's selectivity. This method's transition states missed our check against measurements: r²SCAN+rVV10 put 18 of 19, mostly of small molecules on silicon and metals, lower against the gas than experiments do, and was off by 0.38 eV on average (76% of their mean size, or 3.7 decades in a rate at 250 °C), and rev-vdW-DF2 by 0.30 eV (59%). A second check judged r²SCAN+rVV10's mean errors by pass marks that we fixed beforehand. Its measurements are mostly of small molecules, and its desorptions mostly of weakly bound ones, near 200 K. The 55 free-energy barriers to desorption from metals were 22% off, mostly too high, which passes, but is no better than guessing one value for all (rev-vdW-DF2 was 30% off, mostly too low, and misses). Without Au and Ag r²SCAN+rVV10's error is 32%, which would miss. The 31 on bare oxides and graphite were 18% off, which passes (rev-vdW-DF2 was 29% off, and misses). The 20 prefactors of desorption were 1.5 decades off, mostly too high, which only just passes, but is no better than guessing one value for all. The 16 free-energy barriers to a first reaction on metals were 26% off, mostly too low, which misses (rev-vdW-DF2 was 26% off, mostly too low, and misses). The 14 free-energy barriers to a layer's decomposition on metals were 51% off, mostly too high, which misses, and is no better than guessing one value for all (rev-vdW-DF2 was 50% off, and misses). The worst was four times too high, in a perfect layer that left its fragments no free site, and 3 more layers gave no value. The 10 chances that a precursor reacts at a collision were 4.2 decades off, too high in 8, which misses, and is no better than guessing one value for all (rev-vdW-DF2 was 4.0 decades off, too high in 8, and misses). About half of those references are our estimates from the dose that saturates a face, whereas the calculation is for its best site. The 12 chances that H₂ or CH₄ reacts at a collision with a metal were 1.6 decades off, too high in 12, which passes (rev-vdW-DF2 was 1.0 decades off, too high in 10, and passes). The 43 full layers' densities were 27% off, which misses. On metals the outcome was right for 42 of 43 molecules that react on heating, and 18 of 27 that leave whole, which misses. Another 5 of its slowest cases hadn't ended. No rate was checked for a precursor of Mo, Ru or Hf, on a native oxide, or for any precursor on a layer. The SiO₂ slab isn't in its lowest form. The values here count from the slab as it was prepared, unless they say otherwise.", "definitions": "Energies are electronic ones, in eV, with no zero-point term. A binding energy, a top and a reaction energy count from the surface and the molecule apart, and are negative where they lie lower. A reaction's top is its highest saddle, or what stands in for one, and its products may lie higher still. Its barrier is that top above the whole molecule's bound state, as it's given. No barrier was searched between that state and the gas or a path's start, so the desorption barrier is taken as the binding's size. A reaction's values are those of the site where its path was followed, and its product may lie lower at another. A table of the fastest reaction's rates takes each method's own fastest at each temperature. But on a layer each reaction's way in from the gas was followed too, and gives the top where it's the harder step. A layer's loss counts from the intact layer, with any co-reactant apart. It's that of one of the better-held molecules, so a weaker one may go sooner, and the last ones later. A method that has no value for it is given r²SCAN+rVV10's in the fates. Those and the uptakes are a freshly dosed layer's, before any co-reactant. A star marks what is bound to the surface, and ·H a molecule or ligand that has taken up a hydrogen.", "rates": {"about": "Rates are by transition-state theory, from each named method's energies on r²SCAN+rVV10's structures, with a value for each temperature. The spread is the range of the methods' logarithms. rev-vdW-DF2 and optB88-vdW are close kin, so their agreement shows little. Gases are ideal, with their translation, rigid rotation, symmetry number and spin. Calculated vibrations are r²SCAN+rVV10's harmonic ones, of the whole molecule and of the surface's light atoms that it engages. A small imaginary one counts as real, and any under 50 cm⁻¹ is raised to that. Vibrations from the clean face are r²SCAN+rVV10's harmonic ones for the same sort of state without the inhibitor, so they leave out any entropy that crowding takes. Estimated vibrations come from a rule of ours, which turns a gas's rigid motions into soft vibrations and is fitted to calculated ones, so their prefactors are only typical ones. On 919 calculated states, most of them outside that fit, it misses the free energy's thermal part by 12% on average (about 13-fold in a rate at 280 °C), and by far more with bulky ligands, so it's shifted to match a like calculated state where there is one. Every site is taken to cover 0.2 nm², to match the calculated one, to ignore its neighbours and to trap each molecule that strikes it while it's empty. Desorption follows from that by detailed balance. “At once” marks a constant over kT/h, about 10¹³ s⁻¹, where this theory fails and no spread is given. A reaction's rate is how fast an unreacted site is converted for good, if that were its only reaction. A product can fall back until its by-product leaves, or until a further step uses it up, which is assumed to take a second. Only the time that a site spends unreacted is counted, so a rate can exceed that step's. A reaction with no barrier, whose product lies below the bound molecule, is taken straight from the gas, with no wait as that molecule, so its rate is an upper limit. A layer's group that leaves as a molecule counts as lost only once it's in the gas. An H atom that splits off an arriving molecule on a metal is assumed not to return. The rate includes the wait for a molecule, so it can't exceed the collisions, and methods that all reach that limit may still differ on the barrier. Tunnelling, other conformers and a weakly bound molecule's free gliding are left out, so the spread isn't the whole error. These are single steps on an ideal face, and not rates of growth.", "celsius": [250, 400, 550], "pressures_Pa": {"precursor": 10, "inhibitor": 100, "co-reactant": 100}}, "surfaces": {"Mo(110)": {"is": "bare Mo(110)", "work_function_eV": {"r²SCAN+rVV10": 4.74}}, "SiO₂": {"is": "amorphous SiO₂ with 4.1 OH per nm²", "note": "This is one patch of 1.5 nm² of one glass, whose sites differ from each other and from other patches'. It has strained small rings, and hollows about 5 Å deep.", "slab's_band_edges_from_the_vacuum_eV": {"r²SCAN+rVV10": {"highest_filled": -8.15, "lowest_empty": -1.93}, "HSE06-D3(BJ)": {"highest_filled": -9.09, "lowest_empty": -1.75}}}}, "precursor_on_the_clean_surfaces": {"Mo(110)": {"cell": "1.12 nm², 64 atoms before the gas, 3×3 k-points and 540 eV", "doubts": ["Some of these results are doubtful; see the notes after them."], "whole_molecule": "No adsorbed state in which it stays whole is given.", "fastest_reaction_by_r²SCAN+rVV10_at_400_C": {"equation": "MoOCl₄ → MoOCl₃* + Cl*", "doubts": ["Some of these results are doubtful; see the notes after them."], "sort": "scission of its Mo–Cl bond", "bader_charge_of_the_gas's_atoms_at_its_end_e": -2.13, "reaction_energy_eV": {"r²SCAN+rVV10": -7.1, "rev-vdW-DF2": -6.48, "optB88-vdW": -6.42, "spread": "0.68 eV (10%)"}, "vibrations": "calculated", "notes_on_the_results": {"doubts": ["No barrier was found on the path to its product, so its rate is an upper limit."]}}, "log10_rate_of_the_fastest_reaction_per_site_per_second": {"r²SCAN+rVV10": [4.2, 4.1, 4.1], "rev-vdW-DF2": [4.2, 4.1, 4.1], "optB88-vdW": [4.2, 4.1, 4.1], "spread": [0.0, 0.0, 0.0]}, "other_reactions": [{"equation": "MoOCl₄ → MoCl₄* + O*", "doubts": ["Some of these results are doubtful; see the notes after them."], "r²SCAN+rVV10": {"reaction_energy_eV": -8.04}, "notes_on_the_results": {"doubts": ["Its saddle is DFT's version of a proposed path's top, and wasn't joined to the reactants and the product, so a higher one may lie on the way.", "Its reaction energy is that of a lower form of the product, to which no way was calculated."]}}], "notes_on_the_results": {"doubts": ["No bound state of the whole molecule was found.", "The search for poses also met a reacted state (MoOCl₄ → MoOCl* + Cl* + Cl* + Cl*) at about -8.4 eV in r²SCAN+rVV10, below the bound molecule and every product on the surface that is given. No path to it is given, so the molecule may be held more firmly than these values and rates suggest."]}}, "SiO₂": {"cell": "1.45 nm², 101 atoms before the gas, 1×1 k-points and 540 eV", "whole_molecule": {"held_by": "1 bond between its Mo and the face's O and 1 hydrogen bond between its Cl and the face's H", "shortest_distances_Å": {"its Mo to the face's O": 2.42, "its Cl to the face's H": 2.36}, "its_most_stretched_bond": "Mo–Cl, by 4%", "bader_charge_of_the_bound_molecule_e": -0.02, "binding_energy_eV": {"r²SCAN+rVV10": -0.96, "rev-vdW-DF2": -0.78, "optB88-vdW": -0.95, "HSE06-D3(BJ)": -0.97, "ωB97M-V": -0.99, "spread": "0.21 eV (22%)"}, "vibrations": "calculated", "desorption": {"log10_prefactor_per_second_at_400_C": 17.2, "log10_rate_constant_per_second": {"r²SCAN+rVV10": [9.2, 11.0, 12.1], "rev-vdW-DF2": [10.9, 12.3, 13.2], "optB88-vdW": [9.3, 11.0, 12.1], "HSE06-D3(BJ)": [9.0, 10.9, 12.0], "ωB97M-V": [8.9, 10.7, 11.9], "spread": [2.0, 1.6, 1.3]}}}, "fastest_reaction_by_r²SCAN+rVV10_at_400_C": {"equation": "O–H* + MoOCl₄ → O–MoOCl₃* + HCl", "doubts": ["Some of these results are doubtful; see the notes after them."], "sort": "exchange of its Cl with the face's O–H", "lengths_at_its_top_Å": {"O–Mo, forming": 3.18}, "barrier_eV": {"r²SCAN+rVV10": 0.66, "rev-vdW-DF2": 0.58, "optB88-vdW": 0.61, "HSE06-D3(BJ)": 0.63, "ωB97M-V": 0.68, "spread": "0.10 eV (15%)"}, "top_eV": {"r²SCAN+rVV10": -0.3, "rev-vdW-DF2": -0.2, "optB88-vdW": -0.33, "HSE06-D3(BJ)": -0.34, "ωB97M-V": -0.31, "spread": "0.14 eV (47%)"}, "reaction_energy_with_the_by_product_in_the_gas_eV": {"r²SCAN+rVV10": 0.03, "rev-vdW-DF2": 0.08, "optB88-vdW": -0.03, "HSE06-D3(BJ)": -0.04, "ωB97M-V": -0.06, "spread": "0.14 eV"}, "the_same_with_the_product_settled_to_a_lower_form_which_the_rates_do_not_use_eV": {"r²SCAN+rVV10": -0.5, "rev-vdW-DF2": -0.35, "optB88-vdW": -0.5, "HSE06-D3(BJ)": -0.54, "ωB97M-V": -0.63, "spread": "0.28 eV (56%)"}, "desorption_barrier_of_the_by_product_eV": {"r²SCAN+rVV10": 0.5, "rev-vdW-DF2": 0.4, "optB88-vdW": 0.44, "HSE06-D3(BJ)": 0.42, "ωB97M-V": 0.36, "spread": "0.14 eV (28%)"}, "vibrations": "calculated", "log10_prefactor_per_second_at_400_C": 13.0, "notes_on_the_results": {"doubts": ["Its top is that of an earlier step, on the one way that DFT traced back from its path's start, and another way might be lower."]}}, "log10_rate_of_the_fastest_reaction_per_site_per_second": {"r²SCAN+rVV10": [1.4, 1.0, 0.8], "rev-vdW-DF2": [0.5, 0.3, 0.2], "optB88-vdW": [1.8, 1.3, 1.0], "HSE06-D3(BJ)": [1.9, 1.4, 1.1], "ωB97M-V": [1.6, 1.1, 0.9], "spread": [1.4, 1.1, 0.9]}, "other_reactions": [{"equation": "O–H* + MoOCl₄ → O–MoCl₄(OH)*", "doubts": ["Some of these results are doubtful; see the notes after them."], "r²SCAN+rVV10": {"reaction_energy_eV": -0.13}, "notes_on_the_results": {"doubts": ["At 400 °C its product mostly falls back.", "Its product is only a shoulder just past the saddle, and no settled form of it was found."]}}]}}, "inhibitor_on_the_clean_surfaces": {"Mo(110)": {"cell": "1.12 nm², 64 atoms before the gas, 3×3 k-points and 510 eV", "whole_molecule": {"held_by": "1 bond between its N and the face's Mo", "shortest_distances_Å": {"its N to the face's Mo": 2.45}, "its_most_stretched_bond": "Si–N, by 5%", "bader_charge_of_the_bound_molecule_e": -0.12, "binding_energy_eV": {"r²SCAN+rVV10": -1.33, "rev-vdW-DF2": -1.1, "optB88-vdW": -1.15, "spread": "0.23 eV (17%)"}, "vibrations": "calculated", "desorption": {"log10_prefactor_per_second_at_400_C": 18.3, "log10_rate_constant_per_second": {"r²SCAN+rVV10": [6.1, 8.9, 10.6], "rev-vdW-DF2": [8.4, 10.6, 12.0], "optB88-vdW": [7.9, 10.3, 11.7], "spread": [2.3, 1.7, 1.4]}}}, "fastest_reaction_by_r²SCAN+rVV10_at_400_C": {"equation": "SiMe₃(NMe₂) → C₅H₁₄NSi* + H*, by C–H scission", "doubts": ["Some of these results are doubtful; see the notes after them."], "sort": "scission of one of its C–H bonds", "lengths_at_its_top_Å": {"C–H, parting": 1.43}, "bader_charge_of_the_gas's_atoms_at_its_end_e": -1.11, "barrier_eV": {"r²SCAN+rVV10": 0.41, "rev-vdW-DF2": 0.4, "optB88-vdW": 0.48, "spread": "0.08 eV (20%)"}, "top_eV": {"r²SCAN+rVV10": -0.92, "rev-vdW-DF2": -0.7, "optB88-vdW": -0.67, "spread": "0.25 eV (27%)"}, "reaction_energy_eV": {"r²SCAN+rVV10": -2.35, "rev-vdW-DF2": -2.03, "optB88-vdW": -1.97, "spread": "0.38 eV (16%)"}, "vibrations": "calculated", "log10_prefactor_per_second_at_400_C": 12.0, "notes_on_the_results": {"doubts": ["By r²SCAN+rVV10 at 400 °C its H could return within a second, so its rate holds only if that H is carried off.", "Its reaction energy is that of a lower form of the product, to which no way was calculated."]}}, "log10_rate_of_the_fastest_reaction_per_site_per_second": {"r²SCAN+rVV10": [5.3, 5.2, 4.7], "rev-vdW-DF2": [5.3, 4.4, 3.5], "optB88-vdW": [5.2, 4.2, 3.3], "spread": [0.1, 1.0, 1.4]}, "other_reactions": [{"equation": "SiMe₃(NMe₂) → SiC₄H₁₂N* + CH₃*", "doubts": ["Some of these results are doubtful; see the notes after them."], "r²SCAN+rVV10": {"reaction_energy_eV": -2.36}, "notes_on_the_results": {"doubts": ["At 400 °C its product mostly falls back.", "Its reaction energy is that of a lower form of the product, to which no way was calculated."]}}, {"equation": "SiMe₃(NMe₂) → SiMe₃* + NMe₂*", "doubts": ["Some of these results are doubtful; see the notes after them."], "r²SCAN+rVV10": {"reaction_energy_eV": -2.42}, "notes_on_the_results": {"doubts": ["No path was found.", "On its path the molecule comes near its periodic image, so the values include that contact."]}}]}, "SiO₂": {"cell": "1.45 nm², 101 atoms before the gas, 1×1 k-points and 540 eV", "whole_molecule": {"held_by": "1 hydrogen bond between its N and the face's H", "shortest_distances_Å": {"its N to the face's H": 1.61}, "its_most_stretched_bond": "Si–N, by 3%", "bader_charge_of_the_bound_molecule_e": 0.12, "binding_energy_eV": {"r²SCAN+rVV10": -1.08, "rev-vdW-DF2": -1.06, "optB88-vdW": -1.3, "HSE06-D3(BJ)": -1.18, "ωB97M-V": -1.06, "spread": "0.24 eV (22%)"}, "vibrations": "calculated", "desorption": {"log10_prefactor_per_second_at_400_C": 18.2, "log10_rate_constant_per_second": {"r²SCAN+rVV10": [8.8, 10.9, 12.2], "rev-vdW-DF2": [9.0, 11.1, 12.4], "optB88-vdW": [6.7, 9.3, 10.9], "HSE06-D3(BJ)": [7.9, 10.2, 11.7], "ωB97M-V": [9.1, 11.1, 12.4], "spread": [2.4, 1.8, 1.5]}}}, "fastest_reaction_by_r²SCAN+rVV10_at_400_C": {"equation": "O–H* + SiMe₃(NMe₂) → O–SiMe₃* + HNMe₂", "doubts": ["Some of these results are doubtful; see the notes after them."], "sort": "exchange of its NMe₂ with the face's O–H", "lengths_at_its_top_Å": {"O–H, parting": 2.16, "H–N, forming": 1.02, "Si–O, forming": 1.93}, "barrier_eV": {"r²SCAN+rVV10": 0.45, "rev-vdW-DF2": 0.48, "optB88-vdW": 0.43, "HSE06-D3(BJ)": 0.54, "ωB97M-V": 0.38, "spread": "0.16 eV (36%)"}, "top_eV": {"r²SCAN+rVV10": -0.64, "rev-vdW-DF2": -0.59, "optB88-vdW": -0.87, "HSE06-D3(BJ)": -0.64, "ωB97M-V": -0.68, "spread": "0.28 eV (44%)"}, "reaction_energy_with_the_by_product_in_the_gas_eV": {"r²SCAN+rVV10": -0.99, "rev-vdW-DF2": -0.92, "optB88-vdW": -1.02, "HSE06-D3(BJ)": -1.01, "ωB97M-V": -1.0, "spread": "0.10 eV (10%)"}, "desorption_barrier_of_the_by_product_eV": {"r²SCAN+rVV10": 0.51, "rev-vdW-DF2": 0.47, "optB88-vdW": 0.66, "HSE06-D3(BJ)": 0.54, "ωB97M-V": 0.54, "spread": "0.19 eV (37%)"}, "vibrations": "calculated", "log10_prefactor_per_second_at_400_C": 12.1, "notes_on_the_results": {"doubts": ["An approximate top stands in for its transition state, so its rate is rough.", "Its top is a saddle that a separate search of ours found, and wasn't converged again here."]}}, "log10_rate_of_the_fastest_reaction_per_site_per_second": {"r²SCAN+rVV10": [3.3, 2.4, 1.7], "rev-vdW-DF2": [2.8, 2.0, 1.4], "optB88-vdW": [5.1, 4.1, 3.2], "HSE06-D3(BJ)": [3.3, 2.3, 1.7], "ωB97M-V": [3.7, 2.6, 2.0], "spread": [2.3, 2.1, 1.8]}}}, "inhibitor_layers": {"Mo(110)": {"form": "a layer of SiC₅H₁₄N from SiMe₃(NMe₂), held by C–Mo and N–Mo bonds (SiMe₃(NMe₂) → SiC₅H₁₄N* + ½ H₂)", "molecules_in_the_cell": 3, "molecules_per_nm2": 2.0, "height_Å": 5.5, "bonds_to_the_face": {"C–Mo": {"for_each_molecule": 2.3, "mean_Å": 2.36}, "N–Mo": {"for_each_molecule": 1.0, "mean_Å": 2.44}}, "share_of_the_face_hidden_from_above": 0.82, "widest_opening_from_above_Å": 1.9, "widest_opening_with_one_missing_Å": 7.2, "energy_of_adding_the_first_eV": {"r²SCAN+rVV10": -1.64, "rev-vdW-DF2": -1.46, "optB88-vdW": -1.42, "spread": "0.22 eV (13%)"}, "loss_by_heat": {"equation": "C₅H₁₄NSi* → CH₂* + C₄H₁₂NSi*", "doubts": ["Only the scission of one of each molecule's Si–C bonds was searched. Its other bonds may part far sooner.", "Some of these results are doubtful; see the notes after them."], "top_eV": {"r²SCAN+rVV10": 0.28, "rev-vdW-DF2": 0.26, "optB88-vdW": 0.36, "spread": "0.10 eV (36%)"}, "reaction_energy_eV": {"r²SCAN+rVV10": -0.34, "rev-vdW-DF2": -0.27, "optB88-vdW": -0.13, "spread": "0.21 eV (62%)"}, "vibrations": "calculated and estimated", "log10_rate_of_crossing_its_top_per_molecule_per_second": {"r²SCAN+rVV10": [10.1, 10.6, 11.0], "rev-vdW-DF2": [10.3, 10.8, 11.1], "optB88-vdW": [9.4, 10.1, 10.5], "spread": [0.9, 0.7, 0.6]}, "notes_on_the_results": {"doubts": ["By r²SCAN+rVV10 at 400 °C its product mostly falls back, so its rate of crossing is an upper limit on its decomposing by this path.", "In C₅H₁₄NSi* → CH₂* + C₄H₁₂NSi* nothing was followed to the gas. Its products lie where the path ended, which may be far above their lowest places. So the molecule may decompose nearly as fast as it crosses that top."]}}, "loss_by_H₂": {"equation": "C₅H₁₄NSi* + H₂ → SiMe₃(NMe₂) + H*", "doubts": ["Some of these results are doubtful; see the notes after them."], "reaction_energy_with_the_by_product_in_the_gas_eV": {"r²SCAN+rVV10": 0.46, "rev-vdW-DF2": 0.46, "optB88-vdW": 0.58, "spread": "0.12 eV (26%)"}, "vibrations": "calculated", "notes_on_the_results": {"doubts": ["Its path passes through a minimum at -1.47 eV in r²SCAN+rVV10, and its rate includes the wait there, with another state's vibrations standing in for that minimum's.", "This is of H₂'s binding. The bound molecule has a bond far longer than in the gas (H–H, by 25%), so it's only loosely called whole.", "The layer is crowded, in that its weakest molecule gains 0.4 eV less than a lone one in r²SCAN+rVV10. Any one molecule's loss can relieve that, so a fast loss may only thin the layer."]}}}, "SiO₂": {"form": "a layer of SiC₃H₉ from SiMe₃(NMe₂), held by Si–O bonds, in place of some of the face's H (SiMe₃(NMe₂) + H* → SiC₃H₉* + C₂H₇N)", "molecules_in_the_cell": 4, "molecules_per_nm2": 2.8, "height_Å": 3.1, "bonds_to_the_face": {"Si–O": {"for_each_molecule": 1.0, "mean_Å": 1.67}}, "share_of_the_face_hidden_from_above": 0.79, "widest_opening_from_above_Å": 3.2, "widest_opening_with_one_missing_Å": 5.1, "face's_protons_left_in_the_cell": {"O–H": 2}, "energy_of_adding_the_first_eV": {"r²SCAN+rVV10": -1.06, "rev-vdW-DF2": -0.97, "optB88-vdW": -1.11, "HSE06-D3(BJ)": -1.12, "ωB97M-V": -1.06, "spread": "0.15 eV (14%)"}, "loss_by_heat": {"equation": "C₃H₉OSi* + H* → C₃H₁₀OSi", "doubts": ["Some of these results are doubtful; see the notes after them."], "top_eV": {"r²SCAN+rVV10": 1.49, "rev-vdW-DF2": 1.39, "optB88-vdW": 1.46, "HSE06-D3(BJ)": 1.59, "ωB97M-V": 1.52, "spread": "0.20 eV (13%)"}, "reaction_energy_with_the_by_product_in_the_gas_eV": {"r²SCAN+rVV10": 2.16, "rev-vdW-DF2": 1.95, "optB88-vdW": 2.21, "HSE06-D3(BJ)": 2.31, "ωB97M-V": 2.17, "spread": "0.36 eV (17%)"}, "vibrations": "calculated and estimated", "log10_rate_per_molecule_per_second": {"r²SCAN+rVV10": [-1.4, 2.0, 4.1], "rev-vdW-DF2": [-0.4, 2.7, 4.7], "optB88-vdW": [-1.5, 2.2, 4.3], "HSE06-D3(BJ)": [-2.5, 1.3, 3.5], "ωB97M-V": [-1.7, 1.8, 3.9], "spread": [2.1, 1.4, 1.2]}, "notes_on_the_results": {"doubts": ["Its top has no imaginary vibration among the atoms that were moved, so it's very flat, or needs more of the face to move.", "A path with a saddle 0.28 eV lower was passed over, for its poorer product or its other stages.", "The step C₃H₉OSi* + H* → C₃H₁₀OSi uses up a cell's 2 remaining acidic H, so by itself it can take at most 2 of its 4 molecules, and only thins the layer.", "The layer is crowded, in that its weakest molecule gains 0.4 eV less than a lone one in r²SCAN+rVV10. Any one molecule's loss can relieve that, so a fast loss may only thin the layer."]}}, "loss_by_H₂": {"equation": "C₃H₉Si* + H₂ → C₃H₁₀Si + H*", "doubts": ["Some of these results are doubtful; see the notes after them."], "reaction_energy_with_the_by_product_in_the_gas_eV": {"rev-vdW-DF2": 1.13, "optB88-vdW": 1.4, "HSE06-D3(BJ)": 1.21, "ωB97M-V": 1.29}, "vibrations": "calculated", "notes_on_the_results": {"doubts": ["The layer is crowded, in that its weakest molecule gains 0.4 eV less than a lone one in r²SCAN+rVV10. Any one molecule's loss can relieve that, so a fast loss may only thin the layer."]}}}}, "precursor_on_a_full_layer": {"Mo(110)": {"note": "These take the layer as given, though r²SCAN+rVV10 doesn't show it to stay at 250 or 400 or 550 °C.", "cell": "1.54 nm², with 151 atoms in the slab and its layer, 2×2 k-points and a cutoff of 540 eV", "doubts": ["Some of these results are doubtful; see the notes after them."], "not_searched": ["No further reaction was searched, since in the learned potential the precursor reacts freely with the face itself."], "whole_molecule": {"held_by": "bonding of its Cl to the face's Mo", "shortest_distances_Å": {"its Cl to the face's Mo": 2.55}, "height_of_its_Mo_above_the_undisturbed_layer's_highest_heavy_atom_Å": -1.0, "bader_charge_of_the_bound_molecule_e": -1.51, "binding_energy_eV": {"r²SCAN+rVV10": -3.45, "rev-vdW-DF2": -2.92, "optB88-vdW": -3.08, "spread": "0.53 eV (15%)"}, "vibrations": "estimated", "desorption": {"log10_prefactor_per_second_at_400_C": 17.6, "log10_rate_constant_per_second": {"r²SCAN+rVV10": [-14.4, -7.3, -2.8], "rev-vdW-DF2": [-9.3, -3.3, 0.5], "optB88-vdW": [-10.9, -4.6, -0.5], "spread": [5.1, 4.0, 3.3]}}}, "fastest_reaction_by_r²SCAN+rVV10_at_400_C": {"equation": "MoOCl₄ → MoOCl₃* + Cl*", "doubts": ["Some of these results are doubtful; see the notes after them."], "sort": "scission of its Mo–Cl bond", "reaction_energy_eV": {"r²SCAN+rVV10": -6.08, "rev-vdW-DF2": -5.39, "optB88-vdW": -5.44, "spread": "0.69 eV (11%)"}, "vibrations": "from the clean face and estimated", "notes_on_the_results": {"doubts": ["No barrier was found on the path to its product, so its rate is an upper limit.", "That nothing hinders its way from the gas is the learned potential's finding alone.", "The search moved inhibitors by up to 2.3 Å across the face, and the energies include that. No barrier to those moves was calculated, so the layer may block more than this shows."]}}, "log10_rate_of_the_fastest_reaction_per_site_per_second": {"r²SCAN+rVV10": [4.2, 4.1, 4.1], "rev-vdW-DF2": [4.2, 4.1, 4.1], "optB88-vdW": [4.2, 4.1, 4.1], "spread": [0.0, 0.0, 0.0]}, "other_reactions": [{"equation": "MoOCl₄ → its products* (Mo–Cl parted)", "doubts": ["Some of these results are doubtful; see the notes after them."], "r²SCAN+rVV10": {"reaction_energy_eV": -4.99}, "notes_on_the_results": {"doubts": ["No barrier was found.", "That nothing hinders its way from the gas is the learned potential's finding alone.", "The search moved inhibitors by up to 2.7 Å across the face, and the energies include that. No barrier to those moves was calculated, so the layer may block more than this shows."]}}], "notes_on_the_results": {"doubts": ["The search moved inhibitors by up to 2.2 Å across the face, and the energies include that. No barrier to those moves was calculated, so the layer may block more than this shows."]}}, "SiO₂": {"note": "These take the layer as given, though r²SCAN+rVV10 doesn't show it to stay at 400 or 550 °C.", "cell": "1.45 nm², with 149 atoms in the slab and its layer, 1×1 k-points and a cutoff of 540 eV", "not_searched": ["The clean face's reaction O–H* + MoOCl₄ → O–MoCl₄(OH)* wasn't searched here."], "whole_molecule": {"held_by": "no bond or hydrogen bond, going by distances", "shortest_distances_Å": {"its Cl to an inhibitor's H": 2.85}, "height_of_its_Mo_above_the_undisturbed_layer's_highest_heavy_atom_Å": 1.4, "bader_charge_of_the_bound_molecule_e": -0.03, "binding_energy_eV": {"r²SCAN+rVV10": -0.5, "rev-vdW-DF2": -0.45, "optB88-vdW": -0.68, "HSE06-D3(BJ)": -0.63, "spread": "0.23 eV (46%)"}, "vibrations": "estimated", "desorption": {"log10_rate_constant_per_second": {"r²SCAN+rVV10": ["at once", "at once", "at once"], "rev-vdW-DF2": ["at once", "at once", "at once"], "optB88-vdW": [11.4, 12.6, "at once"], "HSE06-D3(BJ)": [11.8, 12.9, "at once"]}}}, "fastest_reaction_by_r²SCAN+rVV10_at_400_C": {"equation": "O–[C₃H₉Si]* + MoOCl₄ → O–MoCl₄(O[C₃H₉Si])*, where the inhibitor's group is in square brackets", "doubts": ["Some of these results are doubtful; see the notes after them."], "sort": "an attack across the Si–O bond that anchors the inhibitor", "lengths_at_its_top_Å": {"Si–O, parting": 2.29, "Si–O, forming": 1.94, "Mo–O, forming": 2.06}, "barrier_eV": {"r²SCAN+rVV10": 1.94, "rev-vdW-DF2": 2.03, "optB88-vdW": 1.96, "HSE06-D3(BJ)": 2.19, "spread": "0.25 eV (13%)"}, "top_eV": {"r²SCAN+rVV10": 1.44, "rev-vdW-DF2": 1.58, "optB88-vdW": 1.29, "HSE06-D3(BJ)": 1.55, "spread": "0.29 eV (20%)"}, "reaction_energy_eV": {"r²SCAN+rVV10": -0.03, "rev-vdW-DF2": 0.13, "optB88-vdW": -0.13, "HSE06-D3(BJ)": 0.08, "spread": "0.26 eV"}, "vibrations": "estimated", "log10_prefactor_per_second_at_400_C": 12.4, "notes_on_the_results": {"doubts": ["By r²SCAN+rVV10 at 400 °C its product mostly falls back, so its rate rests on the assumed further step, and would be higher if that is quicker."]}}, "log10_rate_of_the_fastest_reaction_per_site_per_second": {"r²SCAN+rVV10": [-15.3, -13.7, -11.7], "rev-vdW-DF2": [-16.7, -15.0, -12.8], "optB88-vdW": [-13.8, -13.0, -10.9], "HSE06-D3(BJ)": [-16.4, -14.6, -12.0], "spread": [2.9, 2.0, 1.9]}, "other_reactions": [{"equation": "O–H* + MoOCl₄ → O–MoOCl₃* + HCl", "r²SCAN+rVV10": {"reaction_energy_with_the_by_product_in_the_gas_eV": 0.84}}]}}, "precursor_on_a_layer_with_one_molecule_missing": {"Mo(110)": {"note": "These take the layer as given, though r²SCAN+rVV10 doesn't show it to stay at 250 or 400 or 550 °C.", "cell": "1.54 nm², with 130 atoms in the slab and its layer, 2×2 k-points and a cutoff of 540 eV", "not_searched": ["No further reaction was searched, since in the learned potential the precursor reacts freely with the face itself."], "whole_molecule": {"held_by": "bonding of its Mo to the face's Mo, bonding of its O to the face's Mo and bonding of its Cl to the face's Mo", "shortest_distances_Å": {"its Mo to the face's Mo": 2.52}, "height_of_its_Mo_above_the_undisturbed_layer's_highest_heavy_atom_Å": -2.8, "bader_charge_of_the_bound_molecule_e": -2.67, "binding_energy_eV": {"r²SCAN+rVV10": -7.22, "rev-vdW-DF2": -6.56, "optB88-vdW": -6.55, "spread": "0.67 eV (9%)"}, "vibrations": "estimated", "desorption": {"log10_prefactor_per_second_at_400_C": 17.6, "log10_rate_constant_per_second": {"r²SCAN+rVV10": [-50.8, -35.5, -25.9], "rev-vdW-DF2": [-44.4, -30.6, -21.8], "optB88-vdW": [-44.3, -30.5, -21.8], "spread": [6.5, 5.0, 4.1]}}}, "fastest_reaction_by_r²SCAN+rVV10_at_400_C": {"equation": "MoOCl₄ → MoOCl₃* + Cl*", "doubts": ["Some of these results are doubtful; see the notes after them."], "sort": "scission of its Mo–Cl bond", "reaction_energy_eV": {"r²SCAN+rVV10": -7.63, "rev-vdW-DF2": -6.95, "optB88-vdW": -6.94, "spread": "0.69 eV (9%)"}, "vibrations": "from the clean face and estimated", "notes_on_the_results": {"doubts": ["No barrier was found on the path to its product, so its rate is an upper limit.", "That nothing hinders its way from the gas is the learned potential's finding alone."]}}, "log10_rate_of_the_fastest_reaction_per_site_per_second": {"r²SCAN+rVV10": [4.2, 4.1, 4.1], "rev-vdW-DF2": [4.2, 4.1, 4.1], "optB88-vdW": [4.2, 4.1, 4.1], "spread": [0.0, 0.0, 0.0]}, "other_reactions": [{"equation": "MoOCl₄ → its products* (Mo–Cl parted)", "doubts": ["Some of these results are doubtful; see the notes after them."], "r²SCAN+rVV10": {"reaction_energy_eV": -7.62}, "notes_on_the_results": {"doubts": ["No barrier was found.", "That nothing hinders its way from the gas is the learned potential's finding alone."]}}]}, "SiO₂": {"note": "These take the layer as given, though r²SCAN+rVV10 doesn't show it to stay at 400 or 550 °C.", "cell": "1.45 nm², with 137 atoms in the slab and its layer, 1×1 k-points and a cutoff of 540 eV", "not_searched": ["The clean face's reaction O–H* + MoOCl₄ → O–MoCl₄(OH)* wasn't searched here."], "whole_molecule": {"held_by": "no bond or hydrogen bond, going by distances", "shortest_distances_Å": {"its Cl to an inhibitor's H": 2.75}, "height_of_its_Mo_above_the_undisturbed_layer's_highest_heavy_atom_Å": 0.5, "bader_charge_of_the_bound_molecule_e": -0.01, "binding_energy_eV": {"r²SCAN+rVV10": -0.63, "rev-vdW-DF2": -0.54, "optB88-vdW": -0.81, "HSE06-D3(BJ)": -0.75, "spread": "0.27 eV (43%)"}, "vibrations": "estimated", "desorption": {"log10_prefactor_per_second_at_400_C": 16.6, "log10_rate_constant_per_second": {"r²SCAN+rVV10": [11.9, 13.0, "at once"], "rev-vdW-DF2": [12.8, "at once", "at once"], "optB88-vdW": [10.1, 11.6, 12.5], "HSE06-D3(BJ)": [10.7, 12.0, 12.8], "spread": [2.7, null, null]}}}, "fastest_reaction_by_r²SCAN+rVV10_at_400_C": {"equation": "O–H* + MoOCl₄ → O–MoOCl₃* + HCl", "sort": "exchange of its Cl with the face's O–H", "lengths_at_its_top_Å": {"O–H, parting": 1.22, "H–Cl, forming": 1.53, "Mo–O, forming": 2.03}, "barrier_eV": {"r²SCAN+rVV10": 0.94, "rev-vdW-DF2": 0.99, "optB88-vdW": 1.01, "HSE06-D3(BJ)": 1.05, "spread": "0.11 eV (12%)"}, "top_eV": {"r²SCAN+rVV10": 0.31, "rev-vdW-DF2": 0.45, "optB88-vdW": 0.2, "HSE06-D3(BJ)": 0.3, "spread": "0.25 eV (81%)"}, "reaction_energy_with_the_by_product_in_the_gas_eV": {"r²SCAN+rVV10": 0.17, "rev-vdW-DF2": 0.27, "optB88-vdW": 0.05, "HSE06-D3(BJ)": 0.07, "spread": "0.22 eV (129%)"}, "desorption_barrier_of_the_by_product_eV": {"r²SCAN+rVV10": 0.31, "rev-vdW-DF2": 0.22, "optB88-vdW": 0.31, "HSE06-D3(BJ)": 0.26, "spread": "0.09 eV (29%)"}, "vibrations": "calculated and from the clean face and estimated", "log10_prefactor_per_second_at_400_C": 12.4}, "log10_rate_of_the_fastest_reaction_per_site_per_second": {"r²SCAN+rVV10": [-3.1, -2.5, -2.1], "rev-vdW-DF2": [-4.5, -3.6, -3.0], "optB88-vdW": [-2.0, -1.7, -1.4], "HSE06-D3(BJ)": [-3.0, -2.4, -2.0], "spread": [2.5, 1.9, 1.6]}}}, "comparison": {"about": "These are calculated steps on ideal slabs, and no forecast of whether or where a film grows, even where the methods agree. A rule that we built on such steps called 22 of 50 published cases of selective deposition rightly (44%), where always saying “no selectivity” gets 25. What follows comes from the same states as the rates above. The precursor's uptake is how often an empty site gains it for at least a second. Where the bound molecule stays that long, every collision is assumed to count, less any that a calculated saddle before that state turns back. Otherwise it's the collisions times the chance of its likeliest reaction that leaves its central atom there. It has a range where a product can fall back or carry that atom off, or where the whole molecule, if it ignored its neighbours, would fill most sites but leaves within a second, as the further step that uses that state up takes a second or no time. Where r²SCAN+rVV10 has a by-product leave within that second, its calculated exit is the further step, and gives no range. By our own criterion the inhibitor stays where a lone molecule takes the layer's form within 100 s at 100 Pa, and then can't return to the gas within a second. A form that loses an H to a metal, or an acidic one to a bare metallic nitride's N or a metal's adsorbed O (whose hop to the metal is assumed), stays instead unless it's over 0.2 eV uphill in free energy, with that H adsorbed or gone as H₂ at 0.1 Pa, and always where we lack the H's energy. The layer is then taken to be complete, unless heat removes one of its molecules, or takes one over the top of a scission on a metal (other than a β hydrogen's), within a second, which may only thin it, and the precursor then has no rate. Nor has it where a form that wouldn't last crosses such a top, or loses one of two fragments other than H, sooner than it returns to the gas. Otherwise, where no form stays the surface is taken to be clean, though a few molecules may still break there, and where only another form does, whose layer wasn't calculated, the precursor has no rate. A layer is full by our own cut-off on what a further molecule gains, and a missing molecule's site is as it was before the inhibitor came. Further bonds, cross-links and reactions of a molecule's leftover ligands are left out, and only a few sorts of loss were searched. A form that has given off a by-product is assumed not to return, though on a hydroxylated oxide it might, by taking a neighbouring OH's proton.", "the_inhibitor's_fate": {"Mo(110)": {"note": "These leave out a possible way of decomposing, which wasn't searched.", "r²SCAN+rVV10": ["thins or decomposes", "thins or decomposes", "thins or decomposes"], "rev-vdW-DF2": ["thins or decomposes", "thins or decomposes", "thins or decomposes"], "optB88-vdW": ["thins or decomposes", "thins or decomposes", "thins or decomposes"]}, "SiO₂": {"r²SCAN+rVV10": ["stays", "is thinned by heat", "is thinned by heat"], "rev-vdW-DF2": ["stays", "is thinned by heat", "is thinned by heat"], "optB88-vdW": ["stays", "is thinned by heat", "is thinned by heat"], "HSE06-D3(BJ)": ["stays", "is thinned by heat", "is thinned by heat"], "ωB97M-V": ["stays", "is thinned by heat", "is thinned by heat"]}}, "log10_of_the_precursor's_uptake_on_Mo(110)_over_that_on_SiO₂": {"without the inhibitor": {"r²SCAN+rVV10": [2.7, 3.1, 3.3], "rev-vdW-DF2": [3.6, 3.8, 3.8], "optB88-vdW": [2.4, 2.8, 3.0], "spread": [1.2, 1.0, 0.8]}}, "at_400_C": {"without the inhibitor": "By r²SCAN+rVV10, on Mo(110) the precursor is taken up by reacting (MoOCl₄ → MoOCl₃* + Cl*), at about 10^4 s⁻¹. On Mo(110) DFT didn't search for a barrier on the way to that path's start, so the rate may be too high. On SiO₂ the precursor is taken up by reacting (O–H* + MoOCl₄ → O–MoOCl₃* + HCl), at about 10^1 s⁻¹. On SiO₂ that reaction may have an easier way than the one that is given, so the rate may be too low. Its calculated uptake is at least tenfold faster on Mo(110) by all 3 methods. It's over 1 s⁻¹ on both by all 3 methods."}}}